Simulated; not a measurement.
{"formula": "Zr2Pd", "space_group": "I4/mmm", "property": "plasma frequency and Fermi velocity", "method": {"name": "r²SCAN", "program": "Our DFT code and BoltzTraP2 26.3.1", "known_error": "In our tests on 28 metals, its plasma frequencies missed the measured ones by 13% in the median and were mostly too high, most of all in the magnets Fe and FeSn, at 1.7 and 2.6 times the measured."}, "notes": ["BoltzTraP2 interpolated the bands from 302 irreducible k-points. The sums over the Fermi surface are at 300 K, without spin–orbit coupling. The plasma frequency is Drude's, unscreened. All electrons are taken to have one mean free path λ, which isn't calculated. Correlations that make electrons heavier are left out."], "caution": "The crystal's structure or ground state is in some doubt; see the notes after the results.", "structure": {"cell": {"a": 3.333, "c": 10.811}, "sites": [["Zr", "4e", 0, 0, 0.3436], ["Pd", "2a", 0, 0, 0]], "relaxed_in": "r²SCAN", "starting_structure": "a measured one from the Crystallography Open Database"}, "values": {"plasma_frequency_eV": 4.63, "rms_fermi_velocity_1e5_m_per_s": 5.23, "resistivity_times_mean_free_path_1e-16_ohm_m2": 12.6, "lowest_plasma_frequency_eV": 4.39, "highest_plasma_frequency_eV": 4.75, "resistivity_times_mean_free_path_along_best_axis_1e-16_ohm_m2": 12.1, "resistivity_times_mean_free_path_along_worst_axis_1e-16_ohm_m2": 13.9}, "ground_state": {"method": "r²SCAN", "program": "our DFT code", "energy_above_hull_meV_per_atom": 0, "magnetic_order": "none"}, "notes_on_the_results": {"notes": ["The plasma frequency is 4.75 eV in the ab plane and 4.39 along c, with a root mean square of 4.63.", "The resistivity times λ is 12.1 × 10⁻¹⁶ Ω m² in the ab plane and 13.9 along c, with a harmonic mean of 12.6.", "The remaining notes are on the crystal's structure and ground state.", "Only estimates put some other structures of this formula higher, so one may still be lower. They rest partly on a stored DFT result in VASP's r²SCAN, shifted by a fit to the scale of our DFT code's r²SCAN, and partly on a structure that a learned potential relaxed, and DFT didn't."]}, "run_times": {"this_property": ["Our DFT code, r²SCAN single point with band energies, 3 runs (3 atoms, 800 k-points): from 4 s (bands at 117 k-points) to 10 s (bands at 320 k-points) on 4 vCPUs (Intel Xeon), summing to 23 s.", "BoltzTraP2, band interpolation and Boltzmann transport, 2 runs (3 atoms): 4 s (2 bands, 117 irreducible k-points) and 5 s (3 bands, 302 irreducible k-points) on 4 vCPUs (AMD EPYC).", "Together these used 2.1 vCPU-minutes."]}}